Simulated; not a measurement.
{"series": "Core levels after adsorption of AlMe2(OiPr) on Si(100)", "what_changes": "how the surface is ended", "about": "These values are gathered from the members' own records, and the series may have further members that aren't given here. A pair of members is compared in the methods that have both. The methods disagree on it if two put it in opposite orders, each by more than any stated margin, and it's otherwise too close to tell if one is within that margin. Signs are counted likewise. A percentage is null where the mean size is within the margin. Agreement between methods doesn't show that they're right.", "quantities": [{"quantity": "Al 2p3/2 binding energy from the clean face's vacuum level, in eV", "methods_and_checks": ["Plane-wave PAW DFT in VASP 6.6.1, as the difference of total energies with and without a core hole, corrected on a surface for the hole's periodic images. Each functional takes the same structure, which r²SCAN+rVV10 in our DFT code relaxed, mostly from a learned potential's proposal. Each element's binding energies are tied to one measured line, so the functionals' agreement on their size shows little, and it's their changes between members that test them. The runs have a frozen core, and on our test molecules r²SCAN's 2p shifts of Al, Si, P and S were on average 6 to 7% larger than all-electron PySCF's, by up to 0.6 eV, and some metals' were off by as large a share or more. A small shift whose initial- and final-state parts nearly cancel can be off by a larger one. A member with unlike atoms of an element gives the sort that its note names. Unless the quantity names an element, that atom can be of another element from one member to the next, as the one that binds comes first. Outside metals each face has its own zero, its vacuum level, so a change of binding energy between faces includes that of their potentials, and spectra wouldn't show it as it stands. Members can differ in their site and coverage, and their own records have the known errors."], "members": [{"member": "bare Si(100), with buckled dimers (p(2×2))", "note": "2p3/2 of Al in AlMe2(OiPr), bonded to O and 2 C, and to Si of the surface; its sort is unchecked against measurements", "r²SCAN": 77.82, "HSE06": 77.74, "PBEsol": 77.73}, {"member": "Si(100)-(2×1), with one F on each dimer atom", "note": "2p3/2 of Al in AlMe2(OiPr), bonded to O and 2 C, and to F of the surface; its sort is unchecked against measurements", "r²SCAN": 80.33, "HSE06": 80.33, "PBEsol": 80.13}, {"member": "Si(100)-(2×1), with one NH₂ and one H on each dimer, and every NH₂ on the same side of the row", "note": "2p3/2 of Al in AlMe2(OiPr), bonded to O and 2 C, and to N of the surface; its sort is unchecked against measurements", "r²SCAN": 76.78, "HSE06": 76.72, "PBEsol": 76.67}, {"member": "Si(100)-(2×1), with one OH and one H on each dimer, and every OH on the same side of the row", "note": "2p3/2 of Al in AlMe2(OiPr), bonded to O and 2 C, and to O of the surface; its sort is unchecked against measurements", "r²SCAN": 77.39, "HSE06": 77.33, "PBEsol": 77.27}], "agreement": {"margin": 0.1, "all methods": {"on_each_member's_sign": {"agree": 4, "disagree": 0}, "on_each_pair's_order": {"agree": 6, "disagree": 0}}, "HSE06 against r²SCAN": {"on_each_member's_sign": {"agree": 4, "disagree": 0}, "on_each_pair's_order": {"agree": 6, "disagree": 0}, "mean_difference": -0.05, "mean_absolute_difference_as_percent_of_the_mean_size": 0.1, "mean_absolute_difference_in_changes_between_members_as_percent_of_their_mean_size": 2.2}, "PBEsol against r²SCAN": {"on_each_member's_sign": {"agree": 4, "disagree": 0}, "on_each_pair's_order": {"agree": 6, "disagree": 0}, "mean_difference": -0.13, "mean_absolute_difference_as_percent_of_the_mean_size": 0.2, "mean_absolute_difference_in_changes_between_members_as_percent_of_their_mean_size": 3.1}}}, {"quantity": "shift from free AlMe2(OiPr)'s Al bonded to O and 2 C, in eV", "methods_and_checks": ["Plane-wave PAW DFT in VASP 6.6.1, as the difference of total energies with and without a core hole, corrected on a surface for the hole's periodic images. Each functional takes the same structure, which r²SCAN+rVV10 in our DFT code relaxed, mostly from a learned potential's proposal. Each element's binding energies are tied to one measured line, so the functionals' agreement on their size shows little, and it's their changes between members that test them. The runs have a frozen core, and on our test molecules r²SCAN's 2p shifts of Al, Si, P and S were on average 6 to 7% larger than all-electron PySCF's, by up to 0.6 eV, and some metals' were off by as large a share or more. A small shift whose initial- and final-state parts nearly cancel can be off by a larger one. A member with unlike atoms of an element gives the sort that its note names. Unless the quantity names an element, that atom can be of another element from one member to the next, as the one that binds comes first. Outside metals each face has its own zero, its vacuum level, so a change of binding energy between faces includes that of their potentials, and spectra wouldn't show it as it stands. Members can differ in their site and coverage, and their own records have the known errors."], "members": [{"member": "bare Si(100), with buckled dimers (p(2×2))", "note": "2p3/2 of Al in AlMe2(OiPr), bonded to O and 2 C, and to Si of the surface; counted from free AlMe2(OiPr)'s Al bonded to O and 2 C; its sort is unchecked against measurements", "r²SCAN": -1.62, "HSE06": -1.69, "PBEsol": -1.64}, {"member": "Si(100)-(2×1), with one F on each dimer atom", "note": "2p3/2 of Al in AlMe2(OiPr), bonded to O and 2 C, and to F of the surface; counted from free AlMe2(OiPr)'s Al bonded to O and 2 C; its sort is unchecked against measurements", "r²SCAN": 0.89, "HSE06": 0.9, "PBEsol": 0.75}, {"member": "Si(100)-(2×1), with one NH₂ and one H on each dimer, and every NH₂ on the same side of the row", "note": "2p3/2 of Al in AlMe2(OiPr), bonded to O and 2 C, and to N of the surface; counted from free AlMe2(OiPr)'s Al bonded to O and 2 C; its sort is unchecked against measurements", "r²SCAN": -2.66, "HSE06": -2.71, "PBEsol": -2.7}, {"member": "Si(100)-(2×1), with one OH and one H on each dimer, and every OH on the same side of the row", "note": "2p3/2 of Al in AlMe2(OiPr), bonded to O and 2 C, and to O of the surface; counted from free AlMe2(OiPr)'s Al bonded to O and 2 C; its sort is unchecked against measurements", "r²SCAN": -2.05, "HSE06": -2.1, "PBEsol": -2.1}], "agreement": {"margin": 0.1, "all methods": {"on_each_member's_sign": {"agree": 4, "disagree": 0}, "on_each_pair's_order": {"agree": 6, "disagree": 0}}, "HSE06 against r²SCAN": {"on_each_member's_sign": {"agree": 4, "disagree": 0}, "on_each_pair's_order": {"agree": 6, "disagree": 0}, "mean_difference": -0.04, "mean_absolute_difference_as_percent_of_the_mean_size": 2.5, "mean_absolute_difference_in_changes_between_members_as_percent_of_their_mean_size": 2.2}, "PBEsol against r²SCAN": {"on_each_member's_sign": {"agree": 4, "disagree": 0}, "on_each_pair's_order": {"agree": 6, "disagree": 0}, "mean_difference": -0.0625, "mean_absolute_difference_as_percent_of_the_mean_size": 3.5, "mean_absolute_difference_in_changes_between_members_as_percent_of_their_mean_size": 3.3}}}, {"quantity": "O 1s binding energy from the clean face's vacuum level, in eV", "methods_and_checks": ["Plane-wave PAW DFT in VASP 6.6.1, as the difference of total energies with and without a core hole, corrected on a surface for the hole's periodic images. Each functional takes the same structure, which r²SCAN+rVV10 in our DFT code relaxed, mostly from a learned potential's proposal. Each element's binding energies are tied to one measured line, so the functionals' agreement on their size shows little, and it's their changes between members that test them. The runs have a frozen core, and on our test molecules r²SCAN's 2p shifts of Al, Si, P and S were on average 6 to 7% larger than all-electron PySCF's, by up to 0.6 eV, and some metals' were off by as large a share or more. A small shift whose initial- and final-state parts nearly cancel can be off by a larger one. A member with unlike atoms of an element gives the sort that its note names. Unless the quantity names an element, that atom can be of another element from one member to the next, as the one that binds comes first. Outside metals each face has its own zero, its vacuum level, so a change of binding energy between faces includes that of their potentials, and spectra wouldn't show it as it stands. Members can differ in their site and coverage, and their own records have the known errors."], "members": [{"member": "bare Si(100), with buckled dimers (p(2×2))", "note": "1s of O in AlMe2(OiPr), bonded to C and Al, and to Si of the surface; its sort is unchecked against measurements", "r²SCAN": 537.6, "HSE06": 537.53, "PBEsol": 537.61}, {"member": "Si(100)-(2×1), with one F on each dimer atom", "note": "1s of O in AlMe2(OiPr), bonded to C and Al, and to Si of the surface; its sort is unchecked against measurements", "r²SCAN": 538.88, "HSE06": 538.93, "PBEsol": 538.87}, {"member": "Si(100)-(2×1), with one NH₂ and one H on each dimer, and every NH₂ on the same side of the row", "note": "1s of O in AlMe2(OiPr), bonded to C and Al; its sort is unchecked against measurements", "r²SCAN": 534.67, "HSE06": 534.61, "PBEsol": 534.77}, {"member": "Si(100)-(2×1), with one OH and one H on each dimer, and every OH on the same side of the row", "note": "1s of O in AlMe2(OiPr), bonded to C and Al; its sort is unchecked against measurements", "r²SCAN": 535.36, "HSE06": 535.3, "PBEsol": 535.46}], "agreement": {"margin": 0.1, "all methods": {"on_each_member's_sign": {"agree": 4, "disagree": 0}, "on_each_pair's_order": {"agree": 6, "disagree": 0}}, "HSE06 against r²SCAN": {"on_each_member's_sign": {"agree": 4, "disagree": 0}, "on_each_pair's_order": {"agree": 6, "disagree": 0}, "mean_difference": -0.035, "mean_absolute_difference_as_percent_of_the_mean_size": 0.0, "mean_absolute_difference_in_changes_between_members_as_percent_of_their_mean_size": 2.4}, "PBEsol against r²SCAN": {"on_each_member's_sign": {"agree": 4, "disagree": 0}, "on_each_pair's_order": {"agree": 6, "disagree": 0}, "mean_difference": 0.05, "mean_absolute_difference_as_percent_of_the_mean_size": 0.0, "mean_absolute_difference_in_changes_between_members_as_percent_of_their_mean_size": 2.8}}}, {"quantity": "shift from free AlMe2(OiPr)'s O bonded to C and Al, in eV", "methods_and_checks": ["Plane-wave PAW DFT in VASP 6.6.1, as the difference of total energies with and without a core hole, corrected on a surface for the hole's periodic images. Each functional takes the same structure, which r²SCAN+rVV10 in our DFT code relaxed, mostly from a learned potential's proposal. Each element's binding energies are tied to one measured line, so the functionals' agreement on their size shows little, and it's their changes between members that test them. The runs have a frozen core, and on our test molecules r²SCAN's 2p shifts of Al, Si, P and S were on average 6 to 7% larger than all-electron PySCF's, by up to 0.6 eV, and some metals' were off by as large a share or more. A small shift whose initial- and final-state parts nearly cancel can be off by a larger one. A member with unlike atoms of an element gives the sort that its note names. Unless the quantity names an element, that atom can be of another element from one member to the next, as the one that binds comes first. Outside metals each face has its own zero, its vacuum level, so a change of binding energy between faces includes that of their potentials, and spectra wouldn't show it as it stands. Members can differ in their site and coverage, and their own records have the known errors."], "members": [{"member": "bare Si(100), with buckled dimers (p(2×2))", "note": "1s of O in AlMe2(OiPr), bonded to C and Al, and to Si of the surface; counted from free AlMe2(OiPr)'s O bonded to C and Al; its sort is unchecked against measurements", "r²SCAN": 0.8, "HSE06": 0.78, "PBEsol": 0.69}, {"member": "Si(100)-(2×1), with one F on each dimer atom", "note": "1s of O in AlMe2(OiPr), bonded to C and Al, and to Si of the surface; counted from free AlMe2(OiPr)'s O bonded to C and Al; its sort is unchecked against measurements", "r²SCAN": 2.08, "HSE06": 2.18, "PBEsol": 1.95}, {"member": "Si(100)-(2×1), with one NH₂ and one H on each dimer, and every NH₂ on the same side of the row", "note": "1s of O in AlMe2(OiPr), bonded to C and Al; counted from free AlMe2(OiPr)'s O bonded to C and Al; its sort is unchecked against measurements", "r²SCAN": -2.13, "HSE06": -2.13, "PBEsol": -2.15}, {"member": "Si(100)-(2×1), with one OH and one H on each dimer, and every OH on the same side of the row", "note": "1s of O in AlMe2(OiPr), bonded to C and Al; counted from free AlMe2(OiPr)'s O bonded to C and Al; its sort is unchecked against measurements", "r²SCAN": -1.44, "HSE06": -1.45, "PBEsol": -1.46}], "agreement": {"margin": 0.1, "all methods": {"on_each_member's_sign": {"agree": 4, "disagree": 0}, "on_each_pair's_order": {"agree": 6, "disagree": 0}}, "HSE06 against r²SCAN": {"on_each_member's_sign": {"agree": 4, "disagree": 0}, "on_each_pair's_order": {"agree": 6, "disagree": 0}, "mean_difference": 0.0175, "mean_absolute_difference_as_percent_of_the_mean_size": 2.0, "mean_absolute_difference_in_changes_between_members_as_percent_of_their_mean_size": 2.5}, "PBEsol against r²SCAN": {"on_each_member's_sign": {"agree": 4, "disagree": 0}, "on_each_pair's_order": {"agree": 6, "disagree": 0}, "mean_absolute_difference_as_percent_of_the_mean_size": 4.3, "mean_absolute_difference_in_changes_between_members_as_percent_of_their_mean_size": 2.8}}}, {"quantity": "C 1s binding energy from the clean face's vacuum level, in eV", "methods_and_checks": ["Plane-wave PAW DFT in VASP 6.6.1, as the difference of total energies with and without a core hole, corrected on a surface for the hole's periodic images. Each functional takes the same structure, which r²SCAN+rVV10 in our DFT code relaxed, mostly from a learned potential's proposal. Each element's binding energies are tied to one measured line, so the functionals' agreement on their size shows little, and it's their changes between members that test them. The runs have a frozen core, and on our test molecules r²SCAN's 2p shifts of Al, Si, P and S were on average 6 to 7% larger than all-electron PySCF's, by up to 0.6 eV, and some metals' were off by as large a share or more. A small shift whose initial- and final-state parts nearly cancel can be off by a larger one. A member with unlike atoms of an element gives the sort that its note names. Unless the quantity names an element, that atom can be of another element from one member to the next, as the one that binds comes first. Outside metals each face has its own zero, its vacuum level, so a change of binding energy between faces includes that of their potentials, and spectra wouldn't show it as it stands. Members can differ in their site and coverage, and their own records have the known errors."], "members": [{"member": "bare Si(100), with buckled dimers (p(2×2))", "note": "1s of C in AlMe2(OiPr), bonded to H, O and 2 C; its own record has a doubt; its sort is unchecked against measurements. Its energy was slow to settle, probably as electrons drifted into a level that the hole pulls down, so every functional's value may include some or all of that transfer.", "HSE06": 291.88, "PBEsol": 291.75}, {"member": "Si(100)-(2×1), with one F on each dimer atom", "note": "1s of C in AlMe2(OiPr), bonded to H, 2 C and O; its own record has a doubt; its sort is unchecked against measurements. Its energy was slow to settle, probably as electrons drifted into a level that the hole pulls down, so every functional's value may include some or all of that transfer.", "HSE06": 293.03, "PBEsol": 292.77}, {"member": "Si(100)-(2×1), with one NH₂ and one H on each dimer, and every NH₂ on the same side of the row", "note": "1s of C in AlMe2(OiPr), bonded to H, O and 2 C; its sort is unchecked against measurements", "r²SCAN": 290.07, "HSE06": 290.11, "PBEsol": 290.09}, {"member": "Si(100)-(2×1), with one OH and one H on each dimer, and every OH on the same side of the row", "note": "1s of C in AlMe2(OiPr), bonded to 3 H and Al; its sort is unchecked against measurements", "r²SCAN": 287.16, "HSE06": 287.19, "PBEsol": 287.23}]}, {"quantity": "shift from free AlMe2(OiPr)'s C bonded to H, O and 2 C, in eV", "methods_and_checks": ["Plane-wave PAW DFT in VASP 6.6.1, as the difference of total energies with and without a core hole, corrected on a surface for the hole's periodic images. Each functional takes the same structure, which r²SCAN+rVV10 in our DFT code relaxed, mostly from a learned potential's proposal. Each element's binding energies are tied to one measured line, so the functionals' agreement on their size shows little, and it's their changes between members that test them. The runs have a frozen core, and on our test molecules r²SCAN's 2p shifts of Al, Si, P and S were on average 6 to 7% larger than all-electron PySCF's, by up to 0.6 eV, and some metals' were off by as large a share or more. A small shift whose initial- and final-state parts nearly cancel can be off by a larger one. A member with unlike atoms of an element gives the sort that its note names. Unless the quantity names an element, that atom can be of another element from one member to the next, as the one that binds comes first. Outside metals each face has its own zero, its vacuum level, so a change of binding energy between faces includes that of their potentials, and spectra wouldn't show it as it stands. Members can differ in their site and coverage, and their own records have the known errors."], "members": [{"member": "bare Si(100), with buckled dimers (p(2×2))", "note": "1s of C in AlMe2(OiPr), bonded to H, O and 2 C; counted from free AlMe2(OiPr)'s C bonded to H, O and 2 C; its own record has a doubt; its sort is unchecked against measurements. Its energy was slow to settle, probably as electrons drifted into a level that the hole pulls down, so every functional's value may include some or all of that transfer.", "HSE06": -0.06, "PBEsol": -0.19}, {"member": "Si(100)-(2×1), with one F on each dimer atom", "note": "1s of C in AlMe2(OiPr), bonded to H, 2 C and O; counted from free AlMe2(OiPr)'s C bonded to H, O and 2 C; its own record has a doubt; its sort is unchecked against measurements. Its energy was slow to settle, probably as electrons drifted into a level that the hole pulls down, so every functional's value may include some or all of that transfer.", "HSE06": 1.09, "PBEsol": 0.83}, {"member": "Si(100)-(2×1), with one NH₂ and one H on each dimer, and every NH₂ on the same side of the row", "note": "1s of C in AlMe2(OiPr), bonded to H, O and 2 C; counted from free AlMe2(OiPr)'s C bonded to H, O and 2 C; its sort is unchecked against measurements", "r²SCAN": -1.83, "HSE06": -1.83, "PBEsol": -1.85}, {"member": "Si(100)-(2×1), with one OH and one H on each dimer, and every OH on the same side of the row", "note": "1s of C in AlMe2(OiPr), bonded to H, O and 2 C; counted from free AlMe2(OiPr)'s C bonded to H, O and 2 C; its sort is unchecked against measurements", "r²SCAN": -1.45, "HSE06": -1.45, "PBEsol": -1.49}]}, {"quantity": "shift from free AlMe2(OiPr)'s C bonded to 3 H and Al, in eV", "methods_and_checks": ["Plane-wave PAW DFT in VASP 6.6.1, as the difference of total energies with and without a core hole, corrected on a surface for the hole's periodic images. Each functional takes the same structure, which r²SCAN+rVV10 in our DFT code relaxed, mostly from a learned potential's proposal. Each element's binding energies are tied to one measured line, so the functionals' agreement on their size shows little, and it's their changes between members that test them. The runs have a frozen core, and on our test molecules r²SCAN's 2p shifts of Al, Si, P and S were on average 6 to 7% larger than all-electron PySCF's, by up to 0.6 eV, and some metals' were off by as large a share or more. A small shift whose initial- and final-state parts nearly cancel can be off by a larger one. A member with unlike atoms of an element gives the sort that its note names. Unless the quantity names an element, that atom can be of another element from one member to the next, as the one that binds comes first. Outside metals each face has its own zero, its vacuum level, so a change of binding energy between faces includes that of their potentials, and spectra wouldn't show it as it stands. Members can differ in their site and coverage, and their own records have the known errors."], "members": [{"member": "bare Si(100), with buckled dimers (p(2×2))", "note": "1s of C in AlMe2(OiPr), bonded to 3 H and Al; counted from free AlMe2(OiPr)'s C bonded to 3 H and Al; its sort is unchecked against measurements", "r²SCAN": -1.31, "HSE06": -1.36, "PBEsol": -1.36}, {"member": "Si(100)-(2×1), with one F on each dimer atom", "note": "1s of C in AlMe2(OiPr), bonded to 3 H and Al; counted from free AlMe2(OiPr)'s C bonded to 3 H and Al; its sort is unchecked against measurements", "r²SCAN": 0.09, "HSE06": 0.11, "PBEsol": 0.02}, {"member": "Si(100)-(2×1), with one NH₂ and one H on each dimer, and every NH₂ on the same side of the row", "note": "1s of C in AlMe2(OiPr), bonded to 3 H and Al; counted from free AlMe2(OiPr)'s C bonded to 3 H and Al; its sort is unchecked against measurements", "r²SCAN": -2.23, "HSE06": -2.23, "PBEsol": -2.25}, {"member": "Si(100)-(2×1), with one OH and one H on each dimer, and every OH on the same side of the row", "note": "1s of C in AlMe2(OiPr), bonded to 3 H and Al; counted from free AlMe2(OiPr)'s C bonded to 3 H and Al; its sort is unchecked against measurements", "r²SCAN": -2.42, "HSE06": -2.42, "PBEsol": -2.45}], "agreement": {"margin": 0.1, "all methods": {"on_each_member's_sign": {"agree": 3, "disagree": 0, "too_close_to_tell": 1}, "on_each_pair's_order": {"agree": 6, "disagree": 0}}, "HSE06 against r²SCAN": {"on_each_member's_sign": {"agree": 3, "disagree": 0, "too_close_to_tell": 1}, "on_each_pair's_order": {"agree": 6, "disagree": 0}, "mean_difference": -0.0075, "mean_absolute_difference_as_percent_of_the_mean_size": 1.2, "mean_absolute_difference_in_changes_between_members_as_percent_of_their_mean_size": 2.5}, "PBEsol against r²SCAN": {"on_each_member's_sign": {"agree": 3, "disagree": 0, "too_close_to_tell": 1}, "on_each_pair's_order": {"agree": 6, "disagree": 0}, "mean_difference": -0.0425, "mean_absolute_difference_as_percent_of_the_mean_size": 2.8, "mean_absolute_difference_in_changes_between_members_as_percent_of_their_mean_size": 2.0}}}, {"quantity": "shift from free AlMe2(OiPr)'s C bonded to 3 H and C, in eV", "methods_and_checks": ["Plane-wave PAW DFT in VASP 6.6.1, as the difference of total energies with and without a core hole, corrected on a surface for the hole's periodic images. Each functional takes the same structure, which r²SCAN+rVV10 in our DFT code relaxed, mostly from a learned potential's proposal. Each element's binding energies are tied to one measured line, so the functionals' agreement on their size shows little, and it's their changes between members that test them. The runs have a frozen core, and on our test molecules r²SCAN's 2p shifts of Al, Si, P and S were on average 6 to 7% larger than all-electron PySCF's, by up to 0.6 eV, and some metals' were off by as large a share or more. A small shift whose initial- and final-state parts nearly cancel can be off by a larger one. A member with unlike atoms of an element gives the sort that its note names. Unless the quantity names an element, that atom can be of another element from one member to the next, as the one that binds comes first. Outside metals each face has its own zero, its vacuum level, so a change of binding energy between faces includes that of their potentials, and spectra wouldn't show it as it stands. Members can differ in their site and coverage, and their own records have the known errors."], "members": [{"member": "bare Si(100), with buckled dimers (p(2×2))", "note": "1s of C in AlMe2(OiPr), bonded to 3 H and C; counted from free AlMe2(OiPr)'s C bonded to 3 H and C; its sort is unchecked against measurements", "r²SCAN": -0.52, "HSE06": -0.54, "PBEsol": -0.62}, {"member": "Si(100)-(2×1), with one F on each dimer atom", "note": "1s of C in AlMe2(OiPr), bonded to 3 H and C; counted from free AlMe2(OiPr)'s C bonded to 3 H and C; its sort is unchecked against measurements", "r²SCAN": 0.55, "HSE06": 0.58, "PBEsol": 0.44}, {"member": "Si(100)-(2×1), with one NH₂ and one H on each dimer, and every NH₂ on the same side of the row", "note": "1s of C in AlMe2(OiPr), bonded to 3 H and C; counted from free AlMe2(OiPr)'s C bonded to 3 H and C; its sort is unchecked against measurements", "r²SCAN": -1.51, "HSE06": -1.5, "PBEsol": -1.54}, {"member": "Si(100)-(2×1), with one OH and one H on each dimer, and every OH on the same side of the row", "note": "1s of C in AlMe2(OiPr), bonded to 3 H and C; counted from free AlMe2(OiPr)'s C bonded to 3 H and C; its sort is unchecked against measurements", "r²SCAN": -1.31, "HSE06": -1.31, "PBEsol": -1.34}], "agreement": {"margin": 0.1, "all methods": {"on_each_member's_sign": {"agree": 4, "disagree": 0}, "on_each_pair's_order": {"agree": 6, "disagree": 0}}, "HSE06 against r²SCAN": {"on_each_member's_sign": {"agree": 4, "disagree": 0}, "on_each_pair's_order": {"agree": 6, "disagree": 0}, "mean_difference": 0.005, "mean_absolute_difference_as_percent_of_the_mean_size": 1.5, "mean_absolute_difference_in_changes_between_members_as_percent_of_their_mean_size": 2.3}, "PBEsol against r²SCAN": {"on_each_member's_sign": {"agree": 4, "disagree": 0}, "on_each_pair's_order": {"agree": 6, "disagree": 0}, "mean_difference": -0.0675, "mean_absolute_difference_as_percent_of_the_mean_size": 6.9, "mean_absolute_difference_in_changes_between_members_as_percent_of_their_mean_size": 4.4}}}, {"quantity": "shift from the substrate's own line, of a surface atom that the species has changed, in eV", "methods_and_checks": ["Plane-wave PAW DFT in VASP 6.6.1, as the difference of total energies with and without a core hole, corrected on a surface for the hole's periodic images. Each functional takes the same structure, which r²SCAN+rVV10 in our DFT code relaxed, mostly from a learned potential's proposal. Each element's binding energies are tied to one measured line, so the functionals' agreement on their size shows little, and it's their changes between members that test them. The runs have a frozen core, and on our test molecules r²SCAN's 2p shifts of Al, Si, P and S were on average 6 to 7% larger than all-electron PySCF's, by up to 0.6 eV, and some metals' were off by as large a share or more. A small shift whose initial- and final-state parts nearly cancel can be off by a larger one. A member with unlike atoms of an element gives the sort that its note names. Unless the quantity names an element, that atom can be of another element from one member to the next, as the one that binds comes first. Outside metals each face has its own zero, its vacuum level, so a change of binding energy between faces includes that of their potentials, and spectra wouldn't show it as it stands. Members can differ in their site and coverage, and their own records have the known errors."], "members": [{"member": "bare Si(100), with buckled dimers (p(2×2))", "note": "2p3/2 of surface Si bonded to 3 Si, and to O of the species; its sort is unchecked against measurements", "r²SCAN": 0.87, "HSE06": 0.88, "PBEsol": 0.8}, {"member": "Si(100)-(2×1), with one F on each dimer atom", "note": "2p3/2 of surface Si bonded to F and 3 Si, and to O of the species; its sort is unchecked against measurements", "r²SCAN": 1.63, "HSE06": 1.64, "PBEsol": 1.45}], "agreement": {"margin": 0.1, "all methods": {"on_each_member's_sign": {"agree": 2, "disagree": 0}, "on_each_pair's_order": {"agree": 1, "disagree": 0}}, "HSE06 against r²SCAN": {"on_each_member's_sign": {"agree": 2, "disagree": 0}, "on_each_pair's_order": {"agree": 1, "disagree": 0}, "mean_difference": 0.01, "mean_absolute_difference_as_percent_of_the_mean_size": 0.8, "mean_absolute_difference_in_changes_between_members_as_percent_of_their_mean_size": 0.0}, "PBEsol against r²SCAN": {"on_each_member's_sign": {"agree": 2, "disagree": 0}, "on_each_pair's_order": {"agree": 1, "disagree": 0}, "mean_difference": -0.125, "mean_absolute_difference_as_percent_of_the_mean_size": 10.0, "mean_absolute_difference_in_changes_between_members_as_percent_of_their_mean_size": 14.5}}}]}